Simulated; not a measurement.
{"material": "amorphous P₀.₉Pr₀.₁O₂.₄ on GaN", "family": "amorphous insulators on GaN and silicon carbide", "design": {"channel": "GaN", "host": "P", "guest": "Pr", "share": 0.1, "nitrogen": 0}, "what": "one periodic stack of amorphous P₀.₉Pr₀.₁O₂.₄ and GaN(0001), with two interfaces", "formula": "Ga120Pr3H18N120O86P29", "method": "Quenched from the melt with the learned potential PET-MAD, and partly relaxed in r²SCAN (our DFT code) with the channel's inner planes held. The barriers use this stack's line-up, HSE06 edges for the channel, and dielectric-dependent PBE0 edges for the vibrating glass. The channel is two mirrored halves, whose backs are capped with hydrogen and face each other across a gap.", "check_against_measurements": {"summary": "Barriers for holes were compared with 18 photoemission values from three groups, mostly of simple oxides on GaN. A change of insulator within one group's values was 0.63 eV off, against 1.03 eV for predicting no change, but among the metal oxides alone it was hardly better than predicting no change. Barriers for electrons failed the same check (1.6 eV off, no better than no change), and oxynitrides, the interface's own dipole and the other properties are unchecked.", "properties": {"barrier for holes": {"bar": "missed, with an error in a change of 0.63 eV, where 0.5 was allowed and predicting no change gives 1.03", "least_change_taken_as_resolved": "0.65 eV"}}, "failed": {"barrier for electrons": "an error in a change of 1.63 eV, against a bar of 0.50 and 1.60 for predicting no change"}}, "known_limit": "Against 12 measured cases on GaN and SiC, ten of this method's conduction edges were within about 0.8 eV, as often high as low. MgO's was about 3 eV too low, and that of an oxide of Al and Ti 1.5 eV too high. So a change in the barrier for electrons between insulators was no better than predicting none. Where our DFT code holds a lanthanide's 4f shell in the core, it uses pslibrary's PAW files with an added f projector. That projector was set by agreement with VASP, so a repeat in VASP isn't wholly independent.", "caveats": ["The learned potential treated Pr as La. DFT has Pr with its 4f shell in the core, so the edges leave out any 4f levels.", "By our own rule, a cell is partly crystallised if its cations' strongest Bragg peak is over half a perfect crystal's. Glassy ones have 0.15 to 0.4 of it, and some lie between.", "The hybrid's gaps of these glasses can miss those of real films by about 2 eV either way. Silica's is 9.9 eV against a measured 8.9 (Afanas'ev and Stesmans, 2000), and MgO's barriers on GaN are 2.3 eV for holes and 0.1 for electrons, against a measured 1.2 and 2.8 (Supardan and colleagues, 2019)."], "quench_ps": 13.8, "partly_crystallised": false, "strongest_bragg_peak_of_the_cations": 0.252, "barriers_ev": {"electrons": 4.231, "holes": 2.07}, "r2scan_gap_at_one_k_point_ev": 1.32, "largest_force_left_ev_angstrom": 0.119, "structure_from_learned_potential": {"lattice_angstrom": [[9.567, 5.524, 0.0], [-9.567, 5.524, 0.0], [0.0, 0.0, 49.331]], "sites_fractional": [["Ga", 0.0014, 0.4962, 0.5684], ["Ga", 0.1658, 0.8282, 0.565], ["Ga", 0.9956, 0.993, 0.5684], ["Ga", 0.1665, 0.3266, 0.5682], ["Ga", 0.3311, 0.662, 0.568], ["Ga", 0.329, 0.1561, 0.5684], ["Ga", 0.5014, 0.4939, 0.5681], ["Ga", 0.6674, 0.8283, 0.5674], ["Ga", 0.4951, 0.9939, 0.5686], ["Ga", 0.6675, 0.3281, 0.5666], ["Ga", 0.8329, 0.6632, 0.5679], ["Ga", 0.8306, 0.1505, 0.5716], ["N", 0.1656, 0.6602, 0.5545], ["N", 0.3333, 0.9955, 0.5535], ["N", 0.1643, 0.1594, 0.5559], ["N", 0.3345, 0.4956, 0.5562], ["N", 0.4983, 0.8284, 0.5564], ["N", 0.4961, 0.324, 0.5556], ["N", 0.6653, 0.6606, 0.5549], ["N", 0.8322, 0.9944, 0.5541], ["N", 0.6676, 0.1593, 0.5574], ["N", 0.8366, 0.4971, 0.5551], ["N", 0.9977, 0.8278, 0.5553], ["N", 0.9959, 0.3242, 0.5577], ["Ga", 0.1665, 0.6655, 0.5154], ["Ga", 0.334, 0.0003, 0.5151], ["Ga", 0.1663, 0.1652, 0.5162], ["Ga", 0.3339, 0.4996, 0.5162], ["Ga", 0.4999, 0.8329, 0.5163], ["Ga", 0.4989, 0.3318, 0.516], ["Ga", 0.6667, 0.6662, 0.5158], ["Ga", 0.8334, 0.0, 0.5157], ["Ga", 0.6674, 0.165, 0.5168], ["Ga", 0.8345, 0.5004, 0.5158], ["Ga", 0.9991, 0.8329, 0.5158], ["Ga", 0.9986, 0.3312, 0.517], ["N", 0.0, 0.5, 0.5031], ["N", 0.1667, 0.8333, 0.5031], ["N", 0.0, 0.0, 0.5031], ["N", 0.1667, 0.3333, 0.5031], ["N", 0.3333, 0.6667, 0.5031], ["N", 0.3333, 0.1667, 0.5031], ["N", 0.5, 0.5, 0.5031], ["N", 0.6667, 0.8333, 0.5031], ["N", 0.5, 0.0, 0.5031], ["N", 0.6667, 0.3333, 0.5031], ["N", 0.8333, 0.6667, 0.5031], ["N", 0.8333, 0.1667, 0.5031], ["Ga", 0.0, 0.5, 0.4635], ["Ga", 0.1667, 0.8333, 0.4635], ["Ga", 0.0, 0.0, 0.4635], ["Ga", 0.1667, 0.3333, 0.4635], ["Ga", 0.3333, 0.6667, 0.4635], ["Ga", 0.3333, 0.1667, 0.4635], ["Ga", 0.5, 0.5, 0.4635], ["Ga", 0.6667, 0.8333, 0.4635], ["Ga", 0.5, 0.0, 0.4635], ["Ga", 0.6667, 0.3333, 0.4635], ["Ga", 0.8333, 0.6667, 0.4635], ["Ga", 0.8333, 0.1667, 0.4635], ["N", 0.1667, 0.6667, 0.4505], ["N", 0.3333, 1.0, 0.4505], ["N", 0.1667, 0.1667, 0.4505], ["N", 0.3333, 0.5, 0.4505], ["N", 0.5, 0.8333, 0.4505], ["N", 0.5, 0.3333, 0.4505], ["N", 0.6667, 0.6667, 0.4505], ["N", 0.8333, 1.0, 0.4505], ["N", 0.6667, 0.1667, 0.4505], ["N", 0.8333, 0.5, 0.4505], ["N", 0.0, 0.8333, 0.4505], ["N", 1.0, 0.3333, 0.4505], ["Ga", 0.1667, 0.6667, 0.4108], ["Ga", 0.3333, 1.0, 0.4108], ["Ga", 0.1667, 0.1667, 0.4108], ["Ga", 0.3333, 0.5, 0.4108], ["Ga", 0.5, 0.8333, 0.4108], ["Ga", 0.5, 0.3333, 0.4108], ["Ga", 0.6667, 0.6667, 0.4108], ["Ga", 0.8333, 1.0, 0.4108], ["Ga", 0.6667, 0.1667, 0.4108], ["Ga", 0.8333, 0.5, 0.4108], ["Ga", 0.0, 0.8333, 0.4108], ["Ga", 1.0, 0.3333, 0.4108], ["N", 0.0, 0.5, 0.3978], ["N", 0.1667, 0.8333, 0.3978], ["N", 0.0, 0.0, 0.3978], ["N", 0.1667, 0.3333, 0.3978], ["N", 0.3333, 0.6667, 0.3978], ["N", 0.3333, 0.1667, 0.3978], ["N", 0.5, 0.5, 0.3978], ["N", 0.6667, 0.8333, 0.3978], ["N", 0.5, 0.0, 0.3978], ["N", 0.6667, 0.3333, 0.3978], ["N", 0.8333, 0.6667, 0.3978], ["N", 0.8333, 0.1667, 0.3978], ["Ga", 0.0, 0.5, 0.3582], ["Ga", 0.1667, 0.8333, 0.3582], ["Ga", 0.0, 0.0, 0.3582], ["Ga", 0.1667, 0.3333, 0.3582], ["Ga", 0.3333, 0.6667, 0.3582], ["Ga", 0.3333, 0.1667, 0.3582], ["Ga", 0.5, 0.5, 0.3582], ["Ga", 0.6667, 0.8333, 0.3582], ["Ga", 0.5, 0.0, 0.3582], ["Ga", 0.6667, 0.3333, 0.3582], ["Ga", 0.8333, 0.6667, 0.3582], ["Ga", 0.8333, 0.1667, 0.3582], ["N", 0.1667, 0.6667, 0.3452], ["N", 0.3333, 1.0, 0.3452], ["N", 0.1667, 0.1667, 0.3452], ["N", 0.3333, 0.5, 0.3452], ["N", 0.5, 0.8333, 0.3452], ["N", 0.5, 0.3333, 0.3452], ["N", 0.6667, 0.6667, 0.3452], ["N", 0.8333, 1.0, 0.3452], ["N", 0.6667, 0.1667, 0.3452], ["N", 0.8333, 0.5, 0.3452], ["N", 0.0, 0.8333, 0.3452], ["N", 1.0, 0.3333, 0.3452], ["H", 0.3333, 1.0, 0.3245], ["H", 0.1667, 0.1667, 0.3245], ["H", 0.3333, 0.5, 0.3245], ["H", 0.5, 0.8333, 0.3245], ["H", 0.6667, 0.6667, 0.3245], ["H", 0.6667, 0.1667, 0.3245], ["H", 0.8333, 0.5, 0.3245], ["H", 0.0, 0.8333, 0.3245], ["H", 1.0, 0.3333, 0.3245], ["Ga", 0.0012, 0.4961, 0.0014], ["Ga", 0.171, 0.8386, 0.0027], ["Ga", 0.0014, 0.0011, 0.0018], ["Ga", 0.1663, 0.3301, 0.0011], ["Ga", 0.3299, 0.6683, 0.0008], ["Ga", 0.3333, 0.1667, 0.0017], ["Ga", 0.5067, 0.503, 1.0], ["Ga", 0.6666, 0.8291, 0.9992], ["Ga", 0.5004, 0.0032, 0.9991], ["Ga", 0.6624, 0.3296, 0.9982], ["Ga", 0.8464, 0.6717, 0.9976], ["Ga", 0.8378, 0.1649, 0.9987], ["N", 0.1637, 0.6665, 0.0141], ["N", 0.3375, 0.0022, 0.0145], ["N", 0.169, 0.1665, 0.0146], ["N", 0.3354, 0.5018, 0.0117], ["N", 0.4998, 0.8343, 0.0116], ["N", 0.5016, 0.3358, 0.0134], ["N", 0.677, 0.6682, 0.0124], ["N", 0.8297, 0.9962, 0.013], ["N", 0.6717, 0.1673, 0.0117], ["N", 0.8323, 0.4979, 0.0106], ["N", 0.0015, 0.8352, 0.0138], ["N", 1.0, 0.3308, 0.0139], ["Ga", 0.1662, 0.6666, 0.0533], ["Ga", 0.3345, 0.0006, 0.0533], ["Ga", 0.1673, 0.1665, 0.0534], ["Ga", 0.3338, 0.5, 0.0522], ["Ga", 0.5005, 0.8343, 0.052], ["Ga", 0.5007, 0.3339, 0.0526], ["Ga", 0.669, 0.6674, 0.0521], ["Ga", 0.8323, 0.9996, 0.0524], ["Ga", 0.6679, 0.167, 0.0517], ["Ga", 0.8323, 0.4997, 0.0517], ["Ga", 0.9993, 0.8332, 0.053], ["Ga", 0.9994, 0.3322, 0.0529], ["N", 0.0, 0.5, 0.0656], ["N", 0.1667, 0.8333, 0.0656], ["N", 0.0, 0.0, 0.0656], ["N", 0.1667, 0.3333, 0.0656], ["N", 0.3333, 0.6667, 0.0656], ["N", 0.3333, 0.1667, 0.0656], ["N", 0.5, 0.5, 0.0656], ["N", 0.6667, 0.8333, 0.0656], ["N", 0.5, 0.0, 0.0656], ["N", 0.6667, 0.3333, 0.0656], ["N", 0.8333, 0.6667, 0.0656], ["N", 0.8333, 0.1667, 0.0656], ["Ga", 0.0, 0.5, 0.1053], ["Ga", 0.1667, 0.8333, 0.1053], ["Ga", 0.0, 0.0, 0.1053], ["Ga", 0.1667, 0.3333, 0.1053], ["Ga", 0.3333, 0.6667, 0.1053], ["Ga", 0.3333, 0.1667, 0.1053], ["Ga", 0.5, 0.5, 0.1053], ["Ga", 0.6667, 0.8333, 0.1053], ["Ga", 0.5, 0.0, 0.1053], ["Ga", 0.6667, 0.3333, 0.1053], ["Ga", 0.8333, 0.6667, 0.1053], ["Ga", 0.8333, 0.1667, 0.1053], ["N", 0.1667, 0.6667, 0.1183], ["N", 0.3333, 1.0, 0.1183], ["N", 0.1667, 0.1667, 0.1183], ["N", 0.3333, 0.5, 0.1183], ["N", 0.5, 0.8333, 0.1183], ["N", 0.5, 0.3333, 0.1183], ["N", 0.6667, 0.6667, 0.1183], ["N", 0.8333, 1.0, 0.1183], ["N", 0.6667, 0.1667, 0.1183], ["N", 0.8333, 0.5, 0.1183], ["N", 0.0, 0.8333, 0.1183], ["N", 1.0, 0.3333, 0.1183], ["Ga", 0.1667, 0.6667, 0.1579], ["Ga", 0.3333, 1.0, 0.1579], ["Ga", 0.1667, 0.1667, 0.1579], ["Ga", 0.3333, 0.5, 0.1579], ["Ga", 0.5, 0.8333, 0.1579], ["Ga", 0.5, 0.3333, 0.1579], ["Ga", 0.6667, 0.6667, 0.1579], ["Ga", 0.8333, 1.0, 0.1579], ["Ga", 0.6667, 0.1667, 0.1579], ["Ga", 0.8333, 0.5, 0.1579], ["Ga", 0.0, 0.8333, 0.1579], ["Ga", 1.0, 0.3333, 0.1579], ["N", 0.0, 0.5, 0.1709], ["N", 0.1667, 0.8333, 0.1709], ["N", 0.0, 0.0, 0.1709], ["N", 0.1667, 0.3333, 0.1709], ["N", 0.3333, 0.6667, 0.1709], ["N", 0.3333, 0.1667, 0.1709], ["N", 0.5, 0.5, 0.1709], ["N", 0.6667, 0.8333, 0.1709], ["N", 0.5, 0.0, 0.1709], ["N", 0.6667, 0.3333, 0.1709], ["N", 0.8333, 0.6667, 0.1709], ["N", 0.8333, 0.1667, 0.1709], ["Ga", 0.0, 0.5, 0.2106], ["Ga", 0.1667, 0.8333, 0.2106], ["Ga", 0.0, 0.0, 0.2106], ["Ga", 0.1667, 0.3333, 0.2106], ["Ga", 0.3333, 0.6667, 0.2106], ["Ga", 0.3333, 0.1667, 0.2106], ["Ga", 0.5, 0.5, 0.2106], ["Ga", 0.6667, 0.8333, 0.2106], ["Ga", 0.5, 0.0, 0.2106], ["Ga", 0.6667, 0.3333, 0.2106], ["Ga", 0.8333, 0.6667, 0.2106], ["Ga", 0.8333, 0.1667, 0.2106], ["N", 0.1667, 0.6667, 0.2236], ["N", 0.3333, 1.0, 0.2236], ["N", 0.1667, 0.1667, 0.2236], ["N", 0.3333, 0.5, 0.2236], ["N", 0.5, 0.8333, 0.2236], ["N", 0.5, 0.3333, 0.2236], ["N", 0.6667, 0.6667, 0.2236], ["N", 0.8333, 1.0, 0.2236], ["N", 0.6667, 0.1667, 0.2236], ["N", 0.8333, 0.5, 0.2236], ["N", 0.0, 0.8333, 0.2236], ["N", 1.0, 0.3333, 0.2236], ["H", 0.3333, 1.0, 0.2442], ["H", 0.1667, 0.1667, 0.2442], ["H", 0.3333, 0.5, 0.2442], ["H", 0.5, 0.8333, 0.2442], ["H", 0.6667, 0.6667, 0.2442], ["H", 0.6667, 0.1667, 0.2442], ["H", 0.8333, 0.5, 0.2442], ["H", 0.0, 0.8333, 0.2442], ["H", 1.0, 0.3333, 0.2442], ["O", 0.7122, 0.5808, 0.7733], ["P", 0.3095, 0.9712, 0.6142], ["P", 0.4054, 0.1341, 0.8403], ["O", 0.6528, 0.7512, 0.7121], ["P", 0.1733, 0.577, 0.6228], ["O", 0.9544, 0.9642, 0.6046], ["O", 0.2579, 0.8051, 0.6882], ["O", 0.1924, 0.5132, 0.925], ["O", 0.322, 0.4547, 0.6931], ["O", 0.3571, 0.7455, 0.8235], ["O", 0.543, 0.4865, 0.6047], ["P", 0.2101, 0.4024, 0.7771], ["O", 0.1047, 0.6788, 0.932], ["O", 0.0079, 0.0265, 0.9652], ["O", 0.0396, 0.5125, 0.606], ["P", 0.4819, 0.1641, 0.9517], ["P", 0.4682, 0.909, 0.819], ["O", 0.0461, 0.756, 0.8259], ["O", 0.1752, 0.6789, 0.6439], ["O", 0.326, 0.3737, 0.9227], ["O", 0.8216, 0.094, 0.6079], ["O", 0.6194, 0.2952, 0.9615], ["O", 0.2235, 0.998, 0.7175], ["O", 0.1761, 0.8672, 0.966], ["O", 0.2551, 0.5466, 0.7927], ["P", 0.3309, 0.507, 0.9178], ["O", 0.3149, 0.3439, 0.6478], ["O", 0.5438, 0.5302, 0.9635], ["O", 0.2481, 0.4542, 0.7458], ["O", 0.4382, 0.1669, 0.7409], ["O", 0.9346, 0.8032, 0.7858], ["O", 0.8072, 0.6299, 0.6055], ["O", 0.8144, 0.9222, 0.6473], ["P", 0.0114, 0.1582, 0.9525], ["O", 0.1396, 0.2914, 0.9649], ["O", 0.2914, 0.9432, 0.6453], ["O", 0.0458, 0.5225, 0.8365], ["O", 0.561, 0.2275, 0.8437], ["O", 0.3605, 0.4036, 0.7779], ["O", 0.6903, 0.3168, 0.6789], ["P", 0.6786, 0.4918, 0.6137], ["O", 0.4494, 0.6378, 0.9314], ["O", 0.5024, 0.6296, 0.8112], ["P", 0.5124, 0.9575, 0.7561], ["P", 0.156, 0.1019, 0.7137], ["O", 0.8136, 0.5245, 0.8303], ["O", 0.0157, 0.0058, 0.7019], ["O", 0.7949, 0.5535, 0.6975], ["Pr", 0.859, 0.7897, 0.6846], ["O", 0.3581, 0.1963, 0.8182], ["O", 0.6229, 0.1144, 0.7531], ["O", 0.2551, 0.1925, 0.6884], ["Pr", 0.2319, 0.1276, 0.9064], ["O", 0.0463, 0.7908, 0.6625], ["O", 0.5031, 0.218, 0.6426], ["O", 0.0312, 0.4827, 0.9642], ["P", 0.0576, 0.7882, 0.9455], ["O", 0.2237, 0.2889, 0.8703], ["O", 0.6097, 0.9562, 0.8276], ["O", 0.6885, 0.8338, 0.604], ["O", 0.6789, 0.4825, 0.6455], ["P", 0.8217, 0.7188, 0.7629], ["O", 0.1772, 0.1852, 0.7378], ["P", 0.3785, 0.0399, 0.7189], ["P", 0.1694, 0.316, 0.6347], ["O", 0.3443, 0.542, 0.8867], ["O", 0.0663, 0.8772, 0.9222], ["O", 0.9154, 0.4033, 0.7054], ["O", 0.0487, 0.1985, 0.6468], ["O", 0.8769, 0.1592, 0.9619], ["O", 0.3138, 0.0776, 0.865], ["O", 0.6909, 0.6715, 0.9229], ["P", 0.3336, 0.4328, 0.8637], ["O", 0.3835, 0.9232, 0.7386], ["O", 0.9194, 0.6971, 0.961], ["O", 0.6401, 0.7927, 0.9624], ["O", 0.3055, 0.645, 0.6056], ["O", 0.3846, 0.9798, 0.8256], ["O", 0.0784, 0.2844, 0.7845], ["P", 0.7944, 0.4204, 0.7025], ["O", 0.7406, 0.8137, 0.7615], ["O", 0.2862, 0.6769, 0.9641], ["O", 0.1843, 0.839, 0.602], ["O", 0.4536, 0.1561, 0.9218], ["P", 0.1882, 0.8037, 0.6631], ["O", 0.4865, 0.64, 0.7523], ["P", 0.6225, 0.7667, 0.7404], ["O", 0.4772, 0.4248, 0.7315], ["P", 0.8214, 0.957, 0.6178], ["O", 0.1878, 0.86, 0.7801], ["O", 0.6894, 0.3434, 0.7294], ["O", 0.3541, 0.1691, 0.9647], ["P", 0.5936, 0.2468, 0.7512], ["O", 0.8897, 0.742, 0.7361], ["P", 0.4019, 0.4728, 0.748], ["Pr", 0.5816, 0.4259, 0.817], ["O", 0.4869, 0.0339, 0.9626], ["O", 0.1746, 0.4624, 0.6411], ["O", 0.281, 0.498, 0.8398], ["P", 0.5991, 0.6609, 0.945], ["O", 0.3005, 0.0994, 0.605], ["O", 0.4761, 0.461, 0.8565], ["O", 0.9875, 0.6042, 0.7908], ["O", 0.47, 0.0778, 0.6957], ["P", 0.3419, 0.3499, 0.6795], ["P", 0.3628, 0.6076, 0.8174], ["P", 0.0566, 0.7705, 0.7938], ["O", 0.5868, 0.8885, 0.7421], ["P", 0.5833, 0.3321, 0.6609], ["O", 0.4668, 0.9036, 0.7843], ["P", 0.9656, 0.5804, 0.8246], ["P", 0.1542, 0.5893, 0.9478], ["O", 0.6894, 0.3671, 0.6032], ["O", 0.6065, 0.3001, 0.7786], ["O", 0.2014, 0.3231, 0.6044], ["O", 0.4487, 0.9831, 0.6053], ["O", 0.0342, 0.1565, 0.9226], ["O", 0.4986, 0.3787, 0.68]]}, "structure_after_r2scan": {"lattice_angstrom": [[9.567, 5.524, 0.0], [-9.567, 5.524, 0.0], [0.0, 0.0, 49.331]], "sites_fractional": [["Ga", 0.0004, 0.5003, 0.5686], ["Ga", 0.1659, 0.8317, 0.5655], ["Ga", 0.995, 0.9957, 0.5688], ["Ga", 0.1658, 0.3296, 0.5686], ["Ga", 0.3291, 0.6643, 0.5691], ["Ga", 0.3294, 0.1599, 0.5685], ["Ga", 0.5006, 0.4973, 0.5679], ["Ga", 0.6671, 0.8311, 0.5678], ["Ga", 0.4949, 0.9968, 0.5691], ["Ga", 0.6666, 0.3314, 0.5674], ["Ga", 0.8323, 0.6655, 0.5676], ["Ga", 0.8308, 0.1548, 0.5715], ["N", 0.1655, 0.6638, 0.5547], ["N", 0.3333, 0.9987, 0.5537], ["N", 0.1641, 0.1626, 0.5562], ["N", 0.3334, 0.4989, 0.5566], ["N", 0.497, 0.8303, 0.5569], ["N", 0.496, 0.3273, 0.5556], ["N", 0.6651, 0.6641, 0.5548], ["N", 0.8317, 0.9973, 0.5542], ["N", 0.667, 0.1627, 0.5577], ["N", 0.8352, 0.4989, 0.5551], ["N", 0.9975, 0.8308, 0.5555], ["N", 0.996, 0.3284, 0.5577], ["Ga", 0.1666, 0.6661, 0.5156], ["Ga", 0.3341, 0.0006, 0.5152], ["Ga", 0.1662, 0.1657, 0.5164], ["Ga", 0.3336, 0.5002, 0.5164], ["Ga", 0.4995, 0.8331, 0.5167], ["Ga", 0.499, 0.3322, 0.5161], ["Ga", 0.6667, 0.6668, 0.5158], ["Ga", 0.8334, 0.0002, 0.5158], ["Ga", 0.6672, 0.1656, 0.517], ["Ga", 0.8342, 0.5004, 0.5159], ["Ga", 0.9991, 0.8333, 0.5159], ["Ga", 0.9986, 0.3319, 0.517], ["N", 0.0, 0.5, 0.5031], ["N", 0.1667, 0.8333, 0.5031], ["N", 0.0, 0.0, 0.5031], ["N", 0.1667, 0.3333, 0.5031], ["N", 0.3333, 0.6667, 0.5031], ["N", 0.3333, 0.1667, 0.5031], ["N", 0.5, 0.5, 0.5031], ["N", 0.6667, 0.8333, 0.5031], ["N", 0.5, 0.0, 0.5031], ["N", 0.6667, 0.3333, 0.5031], ["N", 0.8333, 0.6667, 0.5031], ["N", 0.8333, 0.1667, 0.5031], ["Ga", 0.0, 0.5, 0.4635], ["Ga", 0.1667, 0.8333, 0.4635], ["Ga", 0.0, 0.0, 0.4635], ["Ga", 0.1667, 0.3333, 0.4635], ["Ga", 0.3333, 0.6667, 0.4635], ["Ga", 0.3333, 0.1667, 0.4635], ["Ga", 0.5, 0.5, 0.4635], ["Ga", 0.6667, 0.8333, 0.4635], ["Ga", 0.5, 0.0, 0.4635], ["Ga", 0.6667, 0.3333, 0.4635], ["Ga", 0.8333, 0.6667, 0.4635], ["Ga", 0.8333, 0.1667, 0.4635], ["N", 0.1667, 0.6667, 0.4505], ["N", 0.3333, 1.0, 0.4505], ["N", 0.1667, 0.1667, 0.4505], ["N", 0.3333, 0.5, 0.4505], ["N", 0.5, 0.8333, 0.4505], ["N", 0.5, 0.3333, 0.4505], ["N", 0.6667, 0.6667, 0.4505], ["N", 0.8333, 1.0, 0.4505], ["N", 0.6667, 0.1667, 0.4505], ["N", 0.8333, 0.5, 0.4505], ["N", 0.0, 0.8333, 0.4505], ["N", 1.0, 0.3333, 0.4505], ["Ga", 0.1667, 0.6667, 0.4108], ["Ga", 0.3333, 1.0, 0.4108], ["Ga", 0.1667, 0.1667, 0.4108], ["Ga", 0.3333, 0.5, 0.4108], ["Ga", 0.5, 0.8333, 0.4108], ["Ga", 0.5, 0.3333, 0.4108], ["Ga", 0.6667, 0.6667, 0.4108], ["Ga", 0.8333, 1.0, 0.4108], ["Ga", 0.6667, 0.1667, 0.4108], ["Ga", 0.8333, 0.5, 0.4108], ["Ga", 0.0, 0.8333, 0.4108], ["Ga", 1.0, 0.3333, 0.4108], ["N", 0.0, 0.5, 0.3978], ["N", 0.1667, 0.8333, 0.3978], ["N", 0.0, 0.0, 0.3978], ["N", 0.1667, 0.3333, 0.3978], ["N", 0.3333, 0.6667, 0.3978], ["N", 0.3333, 0.1667, 0.3978], ["N", 0.5, 0.5, 0.3978], ["N", 0.6667, 0.8333, 0.3978], ["N", 0.5, 0.0, 0.3978], ["N", 0.6667, 0.3333, 0.3978], ["N", 0.8333, 0.6667, 0.3978], ["N", 0.8333, 0.1667, 0.3978], ["Ga", 0.0, 0.5, 0.3582], ["Ga", 0.1667, 0.8333, 0.3582], ["Ga", 0.0, 0.0, 0.3582], ["Ga", 0.1667, 0.3333, 0.3582], ["Ga", 0.3333, 0.6667, 0.3582], ["Ga", 0.3333, 0.1667, 0.3582], ["Ga", 0.5, 0.5, 0.3582], ["Ga", 0.6667, 0.8333, 0.3582], ["Ga", 0.5, 0.0, 0.3582], ["Ga", 0.6667, 0.3333, 0.3582], ["Ga", 0.8333, 0.6667, 0.3582], ["Ga", 0.8333, 0.1667, 0.3582], ["N", 0.1667, 0.6667, 0.3452], ["N", 0.3333, 1.0, 0.3452], ["N", 0.1667, 0.1667, 0.3452], ["N", 0.3333, 0.5, 0.3452], ["N", 0.5, 0.8333, 0.3452], ["N", 0.5, 0.3333, 0.3452], ["N", 0.6667, 0.6667, 0.3452], ["N", 0.8333, 1.0, 0.3452], ["N", 0.6667, 0.1667, 0.3452], ["N", 0.8333, 0.5, 0.3452], ["N", 0.0, 0.8333, 0.3452], ["N", 1.0, 0.3333, 0.3452], ["H", 0.3333, 1.0, 0.3245], ["H", 0.1667, 0.1667, 0.3245], ["H", 0.3333, 0.5, 0.3245], ["H", 0.5, 0.8333, 0.3245], ["H", 0.6667, 0.6667, 0.3245], ["H", 0.6667, 0.1667, 0.3245], ["H", 0.8333, 0.5, 0.3245], ["H", 0.0, 0.8333, 0.3245], ["H", 1.0, 0.3333, 0.3245], ["Ga", 0.0012, 0.4989, 0.0017], ["Ga", 0.1707, 0.8409, 0.0029], ["Ga", 0.0018, 0.004, 0.0019], ["Ga", 0.1668, 0.3324, 0.0012], ["Ga", 0.3293, 0.6712, 0.0009], ["Ga", 0.3335, 0.1692, 0.0019], ["Ga", 0.5084, 0.506, 0.9999], ["Ga", 0.6679, 0.8321, 0.9996], ["Ga", 0.5003, 0.0062, 0.9986], ["Ga", 0.6628, 0.3323, 0.998], ["Ga", 0.8466, 0.6757, 0.9973], ["Ga", 0.8382, 0.1675, 0.9986], ["N", 0.1636, 0.6691, 0.0145], ["N", 0.338, 0.0045, 0.0146], ["N", 0.1694, 0.1692, 0.0147], ["N", 0.3363, 0.5049, 0.0115], ["N", 0.5001, 0.8371, 0.0114], ["N", 0.5026, 0.3386, 0.0135], ["N", 0.6775, 0.6711, 0.0128], ["N", 0.8305, 0.9993, 0.0132], ["N", 0.672, 0.1698, 0.0116], ["N", 0.8323, 0.5011, 0.0105], ["N", 0.0017, 0.8379, 0.014], ["N", 0.0004, 0.3336, 0.014], ["Ga", 0.1661, 0.6669, 0.0534], ["Ga", 0.3346, 0.0009, 0.0533], ["Ga", 0.1673, 0.1668, 0.0534], ["Ga", 0.334, 0.5004, 0.0521], ["Ga", 0.5005, 0.8349, 0.0519], ["Ga", 0.5008, 0.3343, 0.0525], ["Ga", 0.6692, 0.6677, 0.0521], ["Ga", 0.8324, 0.0, 0.0524], ["Ga", 0.6678, 0.1672, 0.0516], ["Ga", 0.8321, 0.5003, 0.0515], ["Ga", 0.9992, 0.8334, 0.053], ["Ga", 0.9994, 0.3325, 0.0529], ["N", 0.0, 0.5, 0.0656], ["N", 0.1667, 0.8333, 0.0656], ["N", 0.0, 0.0, 0.0656], ["N", 0.1667, 0.3333, 0.0656], ["N", 0.3333, 0.6667, 0.0656], ["N", 0.3333, 0.1667, 0.0656], ["N", 0.5, 0.5, 0.0656], ["N", 0.6667, 0.8333, 0.0656], ["N", 0.5, 0.0, 0.0656], ["N", 0.6667, 0.3333, 0.0656], ["N", 0.8333, 0.6667, 0.0656], ["N", 0.8333, 0.1667, 0.0656], ["Ga", 0.0, 0.5, 0.1053], ["Ga", 0.1667, 0.8333, 0.1053], ["Ga", 0.0, 0.0, 0.1053], ["Ga", 0.1667, 0.3333, 0.1053], ["Ga", 0.3333, 0.6667, 0.1053], ["Ga", 0.3333, 0.1667, 0.1053], ["Ga", 0.5, 0.5, 0.1053], ["Ga", 0.6667, 0.8333, 0.1053], ["Ga", 0.5, 0.0, 0.1053], ["Ga", 0.6667, 0.3333, 0.1053], ["Ga", 0.8333, 0.6667, 0.1053], ["Ga", 0.8333, 0.1667, 0.1053], ["N", 0.1667, 0.6667, 0.1183], ["N", 0.3333, 1.0, 0.1183], ["N", 0.1667, 0.1667, 0.1183], ["N", 0.3333, 0.5, 0.1183], ["N", 0.5, 0.8333, 0.1183], ["N", 0.5, 0.3333, 0.1183], ["N", 0.6667, 0.6667, 0.1183], ["N", 0.8333, 1.0, 0.1183], ["N", 0.6667, 0.1667, 0.1183], ["N", 0.8333, 0.5, 0.1183], ["N", 0.0, 0.8333, 0.1183], ["N", 1.0, 0.3333, 0.1183], ["Ga", 0.1667, 0.6667, 0.1579], ["Ga", 0.3333, 1.0, 0.1579], ["Ga", 0.1667, 0.1667, 0.1579], ["Ga", 0.3333, 0.5, 0.1579], ["Ga", 0.5, 0.8333, 0.1579], ["Ga", 0.5, 0.3333, 0.1579], ["Ga", 0.6667, 0.6667, 0.1579], ["Ga", 0.8333, 1.0, 0.1579], ["Ga", 0.6667, 0.1667, 0.1579], ["Ga", 0.8333, 0.5, 0.1579], ["Ga", 0.0, 0.8333, 0.1579], ["Ga", 1.0, 0.3333, 0.1579], ["N", 0.0, 0.5, 0.1709], ["N", 0.1667, 0.8333, 0.1709], ["N", 0.0, 0.0, 0.1709], ["N", 0.1667, 0.3333, 0.1709], ["N", 0.3333, 0.6667, 0.1709], ["N", 0.3333, 0.1667, 0.1709], ["N", 0.5, 0.5, 0.1709], ["N", 0.6667, 0.8333, 0.1709], ["N", 0.5, 0.0, 0.1709], ["N", 0.6667, 0.3333, 0.1709], ["N", 0.8333, 0.6667, 0.1709], ["N", 0.8333, 0.1667, 0.1709], ["Ga", 0.0, 0.5, 0.2106], ["Ga", 0.1667, 0.8333, 0.2106], ["Ga", 0.0, 0.0, 0.2106], ["Ga", 0.1667, 0.3333, 0.2106], ["Ga", 0.3333, 0.6667, 0.2106], ["Ga", 0.3333, 0.1667, 0.2106], ["Ga", 0.5, 0.5, 0.2106], ["Ga", 0.6667, 0.8333, 0.2106], ["Ga", 0.5, 0.0, 0.2106], ["Ga", 0.6667, 0.3333, 0.2106], ["Ga", 0.8333, 0.6667, 0.2106], ["Ga", 0.8333, 0.1667, 0.2106], ["N", 0.1667, 0.6667, 0.2236], ["N", 0.3333, 1.0, 0.2236], ["N", 0.1667, 0.1667, 0.2236], ["N", 0.3333, 0.5, 0.2236], ["N", 0.5, 0.8333, 0.2236], ["N", 0.5, 0.3333, 0.2236], ["N", 0.6667, 0.6667, 0.2236], ["N", 0.8333, 1.0, 0.2236], ["N", 0.6667, 0.1667, 0.2236], ["N", 0.8333, 0.5, 0.2236], ["N", 0.0, 0.8333, 0.2236], ["N", 1.0, 0.3333, 0.2236], ["H", 0.3333, 1.0, 0.2442], ["H", 0.1667, 0.1667, 0.2442], ["H", 0.3333, 0.5, 0.2442], ["H", 0.5, 0.8333, 0.2442], ["H", 0.6667, 0.6667, 0.2442], ["H", 0.6667, 0.1667, 0.2442], ["H", 0.8333, 0.5, 0.2442], ["H", 0.0, 0.8333, 0.2442], ["H", 1.0, 0.3333, 0.2442], ["O", 0.7282, 0.66, 0.7774], ["P", 0.312, 0.9815, 0.6146], ["P", 0.4374, 0.2045, 0.84], ["O", 0.6665, 0.8175, 0.7113], ["P", 0.1619, 0.5895, 0.6236], ["O", 0.9556, 0.9725, 0.605], ["O", 0.252, 0.8232, 0.6895], ["O", 0.1913, 0.5226, 0.9262], ["O", 0.3229, 0.4962, 0.6924], ["O", 0.3854, 0.8113, 0.8279], ["O", 0.5398, 0.4961, 0.6047], ["P", 0.2303, 0.4752, 0.779], ["O", 0.1034, 0.6897, 0.9319], ["O", 0.0084, 0.0321, 0.9654], ["O", 0.0303, 0.5311, 0.6061], ["P", 0.4784, 0.1697, 0.9517], ["P", 0.5004, 0.9721, 0.821], ["O", 0.0538, 0.8719, 0.8292], ["O", 0.1663, 0.691, 0.6451], ["O", 0.3275, 0.3886, 0.9221], ["O", 0.8233, 0.103, 0.6079], ["O", 0.6177, 0.2988, 0.9615], ["O", 0.2263, 0.0505, 0.7224], ["O", 0.1758, 0.8757, 0.9665], ["O", 0.2782, 0.6196, 0.7949], ["P", 0.3331, 0.5236, 0.9189], ["O", 0.3128, 0.3737, 0.6481], ["O", 0.5547, 0.5377, 0.9638], ["O", 0.2622, 0.5235, 0.7475], ["O", 0.4493, 0.2309, 0.7424], ["O", 0.9492, 0.8931, 0.7852], ["O", 0.8049, 0.6366, 0.605], ["O", 0.8161, 0.9364, 0.6476], ["P", 0.0123, 0.1631, 0.9525], ["O", 0.1396, 0.2972, 0.965], ["O", 0.2945, 0.9563, 0.6457], ["O", 0.0827, 0.6607, 0.8453], ["O", 0.5916, 0.302, 0.8443], ["O", 0.3801, 0.4753, 0.7787], ["O", 0.6888, 0.3539, 0.6818], ["P", 0.6751, 0.5009, 0.6137], ["O", 0.4465, 0.645, 0.9355], ["O", 0.5199, 0.6874, 0.8145], ["P", 0.5232, 0.015, 0.7587], ["P", 0.1586, 0.1538, 0.7163], ["O", 0.8388, 0.6247, 0.8328], ["O", 0.0186, 0.0544, 0.705], ["O", 0.7872, 0.5968, 0.6981], ["Pr", 0.8719, 0.8361, 0.6872], ["O", 0.3859, 0.2647, 0.8186], ["O", 0.6267, 0.1741, 0.7586], ["O", 0.2588, 0.2347, 0.6905], ["Pr", 0.2377, 0.1522, 0.9043], ["O", 0.0473, 0.8177, 0.663], ["O", 0.4966, 0.2394, 0.6461], ["O", 0.0276, 0.4929, 0.9644], ["P", 0.0602, 0.8028, 0.9453], ["O", 0.2278, 0.3319, 0.869], ["O", 0.6414, 0.0174, 0.8296], ["O", 0.6892, 0.8424, 0.6044], ["O", 0.6784, 0.5013, 0.6454], ["P", 0.8339, 0.7917, 0.7644], ["O", 0.183, 0.2461, 0.7391], ["P", 0.3815, 0.0943, 0.7231], ["P", 0.1622, 0.3294, 0.6355], ["O", 0.3544, 0.5764, 0.889], ["O", 0.0758, 0.8967, 0.9224], ["O", 0.9267, 0.4653, 0.7045], ["O", 0.0495, 0.2082, 0.6486], ["O", 0.8775, 0.1637, 0.9619], ["O", 0.3451, 0.1383, 0.8644], ["O", 0.6825, 0.6754, 0.9213], ["P", 0.3406, 0.476, 0.8638], ["O", 0.3862, 0.9828, 0.7444], ["O", 0.9198, 0.7125, 0.9603], ["O", 0.6532, 0.8002, 0.9628], ["O", 0.2954, 0.6514, 0.6066], ["O", 0.4244, 0.0523, 0.825], ["O", 0.1006, 0.3585, 0.7877], ["P", 0.7982, 0.4698, 0.7032], ["O", 0.753, 0.8855, 0.7605], ["O", 0.2808, 0.6879, 0.9649], ["O", 0.1856, 0.8504, 0.6024], ["O", 0.4487, 0.1641, 0.9219], ["P", 0.1848, 0.8215, 0.6641], ["O", 0.5017, 0.7097, 0.7521], ["P", 0.635, 0.8357, 0.7393], ["O", 0.4901, 0.4929, 0.7318], ["P", 0.8227, 0.9664, 0.6179], ["O", 0.2102, 0.982, 0.7852], ["O", 0.7055, 0.3942, 0.7312], ["O", 0.353, 0.1767, 0.9652], ["P", 0.6035, 0.309, 0.7533], ["O", 0.8957, 0.7959, 0.7375], ["P", 0.4167, 0.5418, 0.7486], ["Pr", 0.6075, 0.5012, 0.8184], ["O", 0.483, 0.0389, 0.9624], ["O", 0.1518, 0.4678, 0.6413], ["O", 0.2934, 0.5564, 0.8418], ["P", 0.6021, 0.6673, 0.9451], ["O", 0.3071, 0.1119, 0.6054], ["O", 0.484, 0.5072, 0.857], ["O", 0.0311, 0.7181, 0.7963], ["O", 0.4639, 0.1139, 0.6991], ["P", 0.343, 0.3891, 0.6799], ["P", 0.3821, 0.6708, 0.8204], ["P", 0.0782, 0.881, 0.7972], ["O", 0.5953, 0.9558, 0.7405], ["P", 0.5799, 0.3599, 0.6629], ["O", 0.4917, 0.9471, 0.7862], ["P", 0.9944, 0.6986, 0.8299], ["P", 0.1509, 0.6001, 0.9482], ["O", 0.6821, 0.3728, 0.604], ["O", 0.6199, 0.3766, 0.7793], ["O", 0.1895, 0.3314, 0.6052], ["O", 0.4503, 0.991, 0.6058], ["O", 0.0352, 0.1615, 0.9227], ["O", 0.4995, 0.4176, 0.6804]]}, "definitions": "The barrier for holes is the channel's valence edge less the insulator's, and that for electrons is the insulator's conduction edge less the channel's. By our own rule, the glass's valence edge passes over one filled level for every 20 anions, which in oxides usually puts it 0.2 to 0.7 eV under the highest, and with nitrogen can put it further. Its conduction edge passes over up to as many empty levels that are spread over fewer than ten atoms.", "run_times": ["r²SCAN and HSE06 on the channel's crystal in our DFT code (4 atoms): 11 s on 16 vCPUs (Intel Xeon).", "melt, quench and vibrations of the glass with PET-MAD, 6 runs (109 atoms): 1,444 to 2,428 s each on 4 vCPUs (AMD EPYC, Intel Xeon).", "r²SCAN relaxation of the glass in our DFT code, 6 runs (109 atoms): 624 to 839 s each on 16 vCPUs (Intel Xeon).", "levels of the glass in our DFT code, once with HSE06 and twice with dielectric-dependent PBE0, 6 runs (109 atoms): 352 to 709 s each on 16 vCPUs (Intel Xeon).", "melt and quench of the insulator on the channel with PET-MAD, 10 runs (286 atoms): 937 to 1,211 s each on 16 vCPUs (AMD EPYC, Intel Xeon).", "r²SCAN relaxation of the stack in our DFT code, 10 runs (376 atoms): 706 to 2,270 s each on 16 vCPUs (Intel Xeon)."]}